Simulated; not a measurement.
{"formula": "CsEr6CI12", "space_group": "R-3", "property": "a calculation that gave no result", "of": {"calculation": "the electrons' response", "settings": {"functional": "hse06"}}, "method": {"name": "the electrons' response in HSE06, for the crystal as relaxed in r²SCAN+rVV10", "program": "our DFT code"}, "notes": ["The remaining notes are on the crystal's structure and ground state.", "Er is calculated as trivalent, with its 4f electrons held in the core, so their moment and levels are left out. Its PAW file is pslibrary's, regenerated with an added f projector that was set by agreement with VASP.", "The ground state's values with spin–orbit coupling are our DFT code's without it, plus the changes that VASP finds in r²SCAN, since our DFT code can't add it with our PAW files that hold 4f electrons in the core.", "r²SCAN+rVV10 can choose the wrong magnetic order, or give one to a crystal that really has none."], "caution": "The crystal's structure or ground state is in some doubt; see the notes after the results.", "structure": {"cell": {"a": 10.992, "c": 20.319}, "sites": [["Cs", "3a", 0, 0, 0], ["Er", "18f", 0.041, 0.2014, 0.43], ["C", "3b", 0, 0, 0.5], ["I", "18f", 0.0471, 0.241, 0.6707], ["I", "18f", 0.049, 0.2362, 0.1647]], "relaxed_in": "r²SCAN+rVV10", "starting_structure": "a measured one from the Crystallography Open Database"}, "ground_state": {"method": "r²SCAN+rVV10", "program": "our DFT code", "energy_above_hull_meV_per_atom": 3, "magnetic_order_without_4f_moments": "antiferromagnetic"}, "notes_on_the_results": {"notes": ["It was stopped before it finished.", "The remaining notes are on the crystal's structure and ground state.", "Where a spin is spread over several atoms, as here, the gap in r²SCAN+rVV10 was typically about half of HSE06's in our tests."]}, "run_times": {"this_calculation": ["Our DFT code, HSE06 single point, unfinished (40 atoms, 2×2×2 k-mesh, spin-polarised): 5.0 h on 16 vCPUs (Intel Xeon)."]}}